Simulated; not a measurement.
{"title": "SF₆ breaking its S–F bond, on bare GaN(10-10)", "sort": "an etchant's dissociation", "process": "chemical etching, by neutral molecules or atoms in a vacuum, with no ions, light or solvent", "equation": "the surface + SF₆(g) → F (on 1 Ga) + SF₅ (on 1 N)", "notation": "A star marks an atom that is bound to the rest of the solid, a dot a dangling bond, and (g) one molecule or atom in the gas.", "surface": "bare GaN(10-10).", "molecules": ["SF₆, sulfur hexafluoride"], "series": [{"series": "A molecule breaks one of its bonds on a bare surface (the surface: bare GaN(10-10))", "what_changes": "the etchant", "here": "SF₆"}, {"series": "A molecule breaks one of its bonds on a bare surface (the etchant: SF₆)", "what_changes": "the surface and its site", "here": "bare GaN(10-10)"}], "method": {"slab": "The slab was cut from the bulk crystal, with 4 bilayers and a bare, relaxed back. The lowest 2 are held. For this record DFT relaxed all but the 48 held atoms of the slab's 96 (Ga₄₈N₄₈), in a periodic cell of 10.85 by 10.35 Å at 118° (0.99 nm²) that is 27.5 Å high. The cell's sides and the held atoms' places were set beforehand, with our DFT code, another plane-wave PAW code.", "dft": "Plane-wave PAW DFT in VASP 6.6.1, with a cutoff of 500 eV, the Γ point alone, Gaussian smearing of 0.01 eV and a dipole correction. Each gas is one molecule in a box, at the same cutoff. The PAW datasets are VASP's F_GW_new, Ga_d, N_GW_new and S_h, whose projectors are applied in real space on slabs. Structures were converged on r²SCAN+rVV10's own forces, to 0.03 eV/Å unless a doubt says otherwise, by our optimiser, in which a learned potential only chooses the next point. Each energy is then a single point from a fresh start, with its total moment held at a whole number. Where a closed shell on a slab had orbitals that polarise easily, or a narrow gap, a start with opposed moments was tried too, and a triplet if that won, if the gap was narrow or, in r²SCAN+rVV10, if one atom had filled and empty levels close together. A molecule with a small gap was tried at other total moments. Other methods began from r²SCAN+rVV10's moments, and on a slab kept an open shell's total. The lowest state is given, and that search can miss a lower one. The values in HSE06-D3(BJ), rev-vdW-DF2 and RPBE are such single points on r²SCAN+rVV10's structures, and not those methods' own minima or saddles. RPBE has no dispersion term, so can put a state that dispersion binds, as it does a large adsorbed molecule, far too high. Short launches in RPBE start each run, seed its spins, and print the charges of r²SCAN+rVV10's orbitals, which they then hold still. Their energies and forces, of which VASP can warn, aren't used. HSE06's exact exchange is on VASP's coarser grid (PRECFOCK = Fast), which by an estimate puts about 1% of such cases off by 0.02 to 0.05 eV, or over 10% of a small value.", "search": "Paths were searched with the potential PET-MAD (PET-MAD-S 1.6, learned from r²SCAN without spin), with D3(BJ) added. From 3 choices of reacting atoms it relaxed 95 poses with the bonds half made, tried to climb from 1 of them to saddles, and drove the bonds from 10 other starts, and found 10 paths, repeats included. One of the lowest paths was then tried in DFT. Each saddle has a negative curvature in DFT, and was followed down on both sides. A lower path, or another reaction altogether, may exist. Any barrier between the gas and the path's start wasn't searched for in DFT. Beside those counts, a second search from 22 new starts, with another learned potential, offered DFT no further path. The lowest product was sought from poses of the whole gas, and then by 207 relaxations in another learned potential, with the fragments set down at random sites or as in like cases' products. DFT relaxed 2 of the forms that those searches gave. The times that are listed leave out those searches' runs on the potentials.", "zero_point_terms": "They are harmonic, from the vibrations of 13 atoms at and around the reacting bonds, with all the others held. DFT's are from central differences of 0.03 Å, which soften the turning of an X–H, so that a free H₂'s or HF's reads up to about 200i cm⁻¹. "}, "known_errors": ["This sort of step hasn't been checked against measurements. Where 17 saddles from the same search were set against experiments, mostly for small molecules on silicon and metals, r²SCAN+rVV10's energy from the gas was off by 0.38 eV on average (70% of their mean size), and too low in 16. These checks, and any counts of repeated searches, are from calculations in our DFT code, another code. The quickest 26 of 28 steps that were searched afresh in both codes had the same sort of outcome, though in one a search found only a part of the path. Their r²SCAN+rVV10 barriers and other energies differed by a mean 0.018 eV (under 2%), and by at most 0.05 eV but for two reaction energies (0.13 and 0.28 eV), whose searches probably found different products. The other 2 weren't compared.", "In a random 44 steps with a whole barrier, a harder search from another seed moved that by a mean 0.04 eV (3%), and lowered no highest saddle by over 0.05 eV, but in two it found only a barrier 0.3 or 0.5 eV (5 or 48%) higher. Of eight with a partial or stray path, it lowered one by 1.05 eV (75% of those barriers' mean). Of 11 with no barrier, it gave a saddle in one. ", "Energies are electronic ones, extrapolated to no smearing, with no zero-point, thermal or entropy terms and no spin–orbit coupling. They hold for this slab and coverage, and the slab's size wasn't varied for this case.", "The usual search tries only some starts, at nearby pairs of sites, so for a dissociation it can miss a much easier route, such as an attack from another side or by a farther atom."], "reacting_bonds": {"mechanism_searched": "One S–F bond parts. The halves were drawn towards open atoms of the surface, but are free to end anywhere, or to part further.", "site_and_mechanism": "with F drawn to Ga and S to N", "bonds_to_break": ["F98–S97"], "pairs_that_the_search_drew_together": ["Ga85–F98", "N91–S97"]}, "outcome": "One saddle was found on the path.", "values": [{"quantity": "barrier", "definition": "The energy of the saddle less that of the adsorbed complex. The path itself starts 0.04 eV above the latter, and no barrier between those two was calculated.", "eV": null, "withheld_because": ["The single point of the saddle, whose energy is the one used, lies 0.68 eV below the run that made its structure, so the two are probably in different electronic states."]}, {"quantity": "saddle's energy from the gas", "definition": "The energy of the saddle less that of the reactants apart. It's negative where the saddle lies below the gas's level.", "eV": null, "withheld_because": ["The single point of the saddle, whose energy is the one used, lies 0.68 eV below the run that made its structure, so the two are probably in different electronic states."]}, {"quantity": "reverse barrier", "definition": "The energy of the saddle less that of the path's end.", "eV": null, "withheld_because": ["The single point of the saddle, whose energy is the one used, lies 0.68 eV below the run that made its structure, so the two are probably in different electronic states."]}, {"quantity": "largest rise", "definition": "Each method's own largest rise from one state to a later one, between the reactants and the products, among the states that it calculated. In r²SCAN+rVV10 it's from the adsorbed complex to the saddle.", "eV": null, "withheld_because": ["The single point of the saddle, whose energy is the one used, lies 0.68 eV below the run that made its structure, so the two are probably in different electronic states."]}, {"quantity": "adsorption energy", "definition": "The energy of the adsorbed complex less that of the reactants apart. It's negative where the gas binds, before it reacts. Only places near the reacting sites were searched.", "eV": {"r²SCAN+rVV10": -0.37, "HSE06-D3(BJ)": -0.31, "rev-vdW-DF2": -0.23, "RPBE": 0.26}, "agreement": "The slab's 3 methods with dispersion agree on the sign, and span 0.14 eV, or 38% of r²SCAN+rVV10's value. RPBE, without dispersion, has the opposite sign to r²SCAN+rVV10.", "zero_point_term_to_add_eV": {"r²SCAN+rVV10": 0.01}}, {"quantity": "reaction energy", "definition": "The energy of the path's end less that of the reactants apart. It's negative where the step releases energy. The product is the minimum in which this path ends, and may not be the lowest.", "eV": {"r²SCAN+rVV10": -2.36, "HSE06-D3(BJ)": -2.19, "rev-vdW-DF2": -2.09, "RPBE": -1.0}, "agreement": "The slab's 3 methods with dispersion agree on the sign, and span 0.27 eV, or 11% of r²SCAN+rVV10's value. RPBE, without dispersion, has the same sign as r²SCAN+rVV10.", "zero_point_term_to_add_eV": {"r²SCAN+rVV10": -0.01}}], "notes": ["A separate search over sites and conformers found no product of this equation alone that lies more than 0.05 eV below this path's.", "No rate is given, since the barrier or the vibrations that were calculated don't support one."], "states": {"about": "All of these are r²SCAN+rVV10's, unless a key names another method. An atom's number is its place in the cell, and a bonded neighbour is any atom within about 1.3 times the sum of the covalent radii, which at a saddle can be a mere contact. Energies count from the surface before the step, with any arriving gas far away. An imaginary wavenumber is from DFT's curvature along a direction that the optimiser's model gave, so its size is roughly a lower limit. An atom's moment is that within its Voronoi cell. A slab's gap and edges are those of the whole thin slab at its k-points, surface states and underside included, so they aren't the material's own. Where a molecule has no bound empty level, its LUMO is a state of its box. The dipole is the whole cell's, and is positive where its positive end is on top. Bader's charges are from VASP's smooth valence density, in basins that critic2 found, and in tests lay up to 0.23 e from those of our DFT code (about 6% of Si's, and 10% of H's). ", "in_order": [{"state": "the surface before the step", "is": "a minimum", "bonded_neighbours_Å": {"Ga85": "N91 1.81, N79 1.90, N81 1.90", "N91": "Ga85 1.81, Ga76 1.89, Ga74 1.89"}, "bader_charges_e": {"Ga85": 1.5, "N91": -1.53}, "gap_eV": {"r²SCAN+rVV10": 1.91, "HSE06-D3(BJ)": 2.82}, "band_edges_from_the_vacuum_eV": {"r²SCAN+rVV10": {"highest_filled": -5.87, "lowest_empty": -3.95}, "HSE06-D3(BJ)": {"highest_filled": -6.3, "lowest_empty": -3.49}}, "dipole_e_Å": -0.01}, {"state": "the arriving gas", "is": "a molecule of SF₆", "lengths_Å": {"F98–S97": 1.57}, "bonded_neighbours_Å": {"S97": "F100 1.57, F101 1.57, F102 1.57, F103 1.57, F99 1.57, F98 1.57", "F98": "S97 1.57"}, "bader_charges_e": {"S97": 3.95, "F98": -0.66}, "homo_lumo_gap_eV": {"r²SCAN+rVV10": 8.13, "HSE06-D3(BJ)": 9.95}}, {"state": "the adsorbed complex", "is": "a minimum off the path, the lowest that was found with the gas whole, which may lie at another site", "energy_eV": -0.37, "lengths_Å": {"F98–S97": 1.61, "F98–Ga85": 2.49, "F101–Ga73": 3.29}, "bonded_neighbours_Å": {"Ga73": "N92 1.89, N95 1.89, N79 1.95, N68 2.03", "Ga85": "N91 1.82, N81 1.90, N79 1.90", "S97": "F102 1.57, F103 1.57, F100 1.57, F101 1.57, F99 1.58, F98 1.61", "F98": "S97 1.61", "F101": "S97 1.57"}, "bader_charges_e": {"Ga73": 1.63, "Ga85": 1.55, "S97": 3.93, "F98": -0.68, "F101": -0.66, "sum over the atoms from the gas": -0.04}, "gap_eV": {"r²SCAN+rVV10": 1.91, "HSE06-D3(BJ)": 2.82}, "dipole_e_Å": 0.18}, {"state": "the path's start", "is": "a minimum", "energy_eV": -0.32, "lengths_Å": {"F98–S97": 1.61, "Ga85–F98": 2.51, "N91–S97": 4.02}}, {"state": "the saddle", "is": "a saddle", "lengths_Å": {"F98–S97": 2.44, "Ga85–F98": 1.82, "N91–S97": 3.37}, "bonded_neighbours_Å": {"Ga85": "F98 1.82, N91 1.87, N81 1.94, N79 1.94", "N91": "Ga85 1.87, Ga76 1.87, Ga74 1.87", "S97": "F103 1.56, F100 1.61, F102 1.61, F99 1.64, F101 1.64", "F98": "Ga85 1.82"}, "bader_charges_e": {"Ga85": 1.75, "N91": -1.19, "S97": 3.12, "F98": -0.72, "sum over the atoms from the gas": -0.78}, "moments_muB": {"cell": 0.0, "N91": 0.79, "S97": -0.43, "F99": -0.13, "F101": -0.12}, "gap_eV": {"r²SCAN+rVV10": 0.47, "HSE06-D3(BJ)": 1.37}, "dipole_e_Å": -0.46}, {"state": "the path's end", "is": "a minimum", "energy_eV": -2.36, "lengths_Å": {"F98–S97": 3.28, "Ga85–F98": 1.77, "N91–S97": 1.71}, "bonded_neighbours_Å": {"Ga85": "F98 1.77, N81 1.92, N79 1.92, N91 2.05", "N91": "S97 1.71, Ga76 2.04, Ga74 2.04, Ga85 2.05", "S97": "F100 1.58, F102 1.58, F103 1.59, F99 1.64, F101 1.64, N91 1.71", "F98": "Ga85 1.77"}, "bader_charges_e": {"Ga85": 1.75, "N91": -1.37, "S97": 3.43, "F98": -0.73, "sum over the atoms from the gas": -0.64}, "gap_eV": {"r²SCAN+rVV10": 1.92, "HSE06-D3(BJ)": 2.82}, "dipole_e_Å": -0.43}]}, "structures": {"about": "Positions in Å of the reacting groups and the atoms that hold them, with the vacuum along +z. The minima and saddles are r²SCAN+rVV10's. The slab is periodic in its plane, so two bonded atoms may be printed a cell apart.", "the path's start": "Ga74 -4.93 9.09 14.34; Ga76 -2.14 10.60 14.34; N79 -3.39 6.25 14.25; N81 -0.60 7.76 14.25; Ga85 -2.38 7.72 14.89; N91 -3.24 9.30 15.15; S97 -2.27 7.46 18.59; F98 -1.87 6.81 17.17; F99 -1.76 8.85 18.08; F100 -0.83 7.13 19.12; F101 -3.70 7.77 18.03; F102 -2.77 6.05 19.07; F103 -2.66 8.09 19.97", "the saddle": "Ga74 -4.95 9.07 14.30; Ga76 -2.12 10.61 14.30; N79 -3.38 6.25 14.25; N81 -0.60 7.76 14.25; Ga85 -2.33 7.62 15.12; N91 -3.21 9.25 14.97; S97 -3.12 9.01 18.33; F98 -2.15 7.28 16.90; F99 -2.52 10.36 17.62; F100 -1.69 8.74 19.01; F101 -4.56 9.26 17.59; F102 -3.69 7.65 18.98; F103 -3.59 9.84 19.56", "the path's end": "Ga74 -4.98 9.06 14.31; Ga76 -2.09 10.63 14.31; N79 -3.39 6.27 14.25; N81 -0.62 7.77 14.25; Ga85 -2.26 7.50 15.21; N91 -3.24 9.30 15.35; S97 -3.46 9.71 16.99; F98 -1.91 6.83 16.80; F99 -3.03 11.27 16.76; F100 -1.97 9.36 17.37; F101 -5.01 10.21 16.75; F102 -4.00 8.27 17.37; F103 -3.68 10.12 18.52"}, "run_times": ["search for the step's paths with the learned potential PET-MAD and D3(BJ) (103 atoms): 1,061 s on 16 vCPUs (AMD EPYC).", "starts for a second search with the learned potential PET-MAD and D3(BJ) (103 atoms): 334 s on 8 vCPUs (AMD EPYC).", "searches for saddles and their ends with a learned potential, and not DFT (103 atoms): 134 s on one shared H100.", "r²SCAN+rVV10 relaxation in VASP, with the learned potential PET-MAD choosing the steps, 5 runs (96 to 103 atoms): 526 to 3,139 s each on 32 vCPUs (AMD EPYC, Intel Xeon).", "r²SCAN+rVV10 single point in VASP, after a rough start in RPBE, 8 runs (96 to 103 atoms): 307 to 2,374 s each on 32 vCPUs (AMD EPYC, Intel Xeon).", "r²SCAN+rVV10 relaxation of a molecule in VASP, with the learned potential PET-MAD choosing the steps (7 atoms): 392 s on 8 vCPUs (AMD EPYC).", "r²SCAN+rVV10 single point of a molecule in VASP, after a rough start in RPBE (7 atoms): 112 s on 8 vCPUs (AMD EPYC).", "r²SCAN+rVV10 search for saddles and their ends in VASP, with the learned potential PET-MAD choosing the steps, 2 runs (103 atoms): 17,525 to 86,806 s each on 32 vCPUs (AMD EPYC).", "rev-vdW-DF2 single point of a molecule in VASP, after a rough start in RPBE (7 atoms): 43 s on 8 vCPUs (AMD EPYC).", "RPBE single point of a molecule in VASP, after a rough start in RPBE (7 atoms): 21 s on 8 vCPUs (AMD EPYC).", "HSE06-D3(BJ) single point of a molecule in VASP, after a rough start in RPBE (7 atoms): 34 s on 8 vCPUs (Intel Xeon).", "rev-vdW-DF2 single point in VASP, after a rough start in RPBE, 4 runs (96 to 103 atoms): 273 to 1,359 s each on 16 vCPUs (AMD EPYC).", "RPBE single point in VASP, after a rough start in RPBE, 4 runs (96 to 103 atoms): 255 to 551 s each on 16 vCPUs (AMD EPYC, Intel Xeon).", "HSE06-D3(BJ) single point in VASP, after a rough start in RPBE, 4 runs (96 to 103 atoms): 543 to 3,440 s each on 32 vCPUs (AMD EPYC, Intel Xeon).", "r²SCAN+rVV10 force constants by finite differences in VASP, 4 runs (96 to 103 atoms): 5,651 to 17,237 s each on 32 vCPUs (AMD EPYC, Intel Xeon).", "r²SCAN+rVV10 force constants by finite differences in VASP (7 atoms): 1,352 s on 8 vCPUs (Intel Xeon)."]}